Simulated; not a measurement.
{"formula": "Ni8GaAs2", "space_group": "C2/m", "property": "electric field gradients and quadrupole couplings", "method": {"name": "r²SCAN", "program": "our DFT code", "known_error": "In our tests on 74 crystals, 83 quadrupole couplings of various elements lay typically 10% from the measured ones, and within 25% four times in five, though small ones can be far off."}, "notes": ["The gradients are for atoms at rest. Vzz is the tensor's principal value of largest size. A coupling is the size of eQVzz/h, for the isotope's tabulated quadrupole moment Q (Stone, IAEA, INDC(NDS)-0833, 2021). A site's number counts its element's sites in the structure's order.", "The gradient at Ni1, Ni2, Ni3 and Ni4 is less sure than the known error says. In our repeats of gradients over 0.3 × 10²¹ V/m² that passed our other checks, our DFT code's and VASP's sizes differed by over a quarter at 17 of 48 sites of Ni and 12 of 44 of Ir, against 4% of all others."], "caution": "Some of these results are doubtful; see the notes after them.", "structure": {"cell": {"a": 13.255, "b": 3.629, "c": 5.715, "beta": 112.04}, "sites": [["Ni", "4i", 0.087, 0, 0.4619], ["Ni", "4i", 0.1748, 0, 0.9333], ["Ni", "4i", 0.3422, 0, 0.7636], ["Ni", "4i", 0.4651, 0, 0.2528], ["Ga", "2a", 0, 0, 0], ["As", "4i", 0.3059, 0, 0.3278]], "relaxed_in": "r²SCAN", "starting_structure": "a calculated one from the Alexandria database"}, "values": {"sites": {"Ni1": {"Vzz_1e21_V_per_m2": -2.57, "asymmetry": 0.02, "isotope": "61Ni", "quadrupole_coupling_size_MHz": 10.1, "highest_NQR_line_MHz": 5.03}, "Ni2": {"Vzz_1e21_V_per_m2": 1.86, "asymmetry": 0.08, "isotope": "61Ni", "quadrupole_coupling_size_MHz": 7.29, "highest_NQR_line_MHz": 3.65}, "Ni3": {"Vzz_1e21_V_per_m2": -2.2, "asymmetry": 0.46, "isotope": "61Ni", "quadrupole_coupling_size_MHz": 8.6, "highest_NQR_line_MHz": 4.45}, "Ni4": {"Vzz_1e21_V_per_m2": 1.88, "asymmetry": 0.21, "isotope": "61Ni", "quadrupole_coupling_size_MHz": 7.36, "highest_NQR_line_MHz": 3.71}, "Ga": {"Vzz_1e21_V_per_m2": -4.09, "asymmetry": 0.09, "isotope": "69Ga", "quadrupole_coupling_size_MHz": 16.9, "highest_NQR_line_MHz": 8.47}, "As": {"Vzz_1e21_V_per_m2": -4.93, "asymmetry": 0.66, "Vzz_axis": "at 16° to its shortest bond (to Ni)", "isotope": "75As", "quadrupole_coupling_size_MHz": 37.0, "highest_NQR_line_MHz": 19.8}}}, "ground_state": {"method": "r²SCAN", "program": "our DFT code", "energy_above_hull_meV_per_atom": 51, "magnetic_order": "none"}, "notes_on_the_results": {"notes": ["By Löwdin's projections, As's p orbital along the axis of Vzz holds 1.31 electrons, and the two across it 1.26 each on average. These counts move charge from anions to cations, so they compare only between sites with like neighbours, and to about 0.03 electron. In our tests an imbalance of under 0.2 electron followed the gradient poorly.", "At Ni1, Ni2, Ni3, Ni4 and Ga, a coarser mesh of k-points may change the gradient by up to a quarter, or by 0.04 × 10²¹ V/m² where it is small.", "The remaining notes are on the crystal's structure and ground state.", "Another structure of this formula, one from Alexandria in space group Immm, lies 16 meV per atom below the crystal."]}, "run_times": {"this_property": ["Our DFT code, r²SCAN single point with electric field gradients, 2 runs (11 atoms): 36 s (768 k-points) and 82 s (1,536 k-points) on 16 vCPUs (Intel Xeon).", "Our DFT code, r²SCAN single point (11 atoms, 768 k-points): 41 s on 16 vCPUs (Intel Xeon).", "Together these used 42 vCPU-minutes."]}}